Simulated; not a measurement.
{"formula": "RhAg2Au8", "space_group": "C2/m", "property": "plasma frequency and Fermi velocity", "method": {"name": "r²SCAN", "program": "The DFT code and BoltzTraP2 26.3.1", "known_error": "In our tests on 28 metals, its plasma frequencies missed the measured ones by 13% in the median and were mostly too high, most of all in the magnets Fe and FeSn, at 1.7 and 2.6 times the measured."}, "notes": ["BoltzTraP2 interpolated the bands from 7192 irreducible k-points. The sums over the Fermi surface are at 300 K, without spin–orbit coupling. The plasma frequency is Drude's, unscreened. All electrons are taken to have one mean free path λ, which isn't calculated. Correlations that make electrons heavier are left out."], "structure": {"cell": {"a": 14.73, "b": 4.135, "c": 6.396, "beta": 104.93}, "sites": [["Rh", "2a", 0, 0, 0], ["Ag", "4i", 0.3635, 0, 0.82], ["Au", "4i", 0.0893, 0, 0.4477], ["Au", "4i", 0.1787, 0, 0.9076], ["Au", "4i", 0.273, 0, 0.3628], ["Au", "4i", 0.4566, 0, 0.2646]], "relaxed_in": "r²SCAN", "starting_structure": "a calculated one from the Alexandria database"}, "values": {"plasma_frequency_eV": 5.17, "rms_fermi_velocity_1e5_m_per_s": 7.21, "resistivity_times_mean_free_path_1e-16_ohm_m2": 14.2, "lowest_plasma_frequency_eV": 4.65, "highest_plasma_frequency_eV": 5.52, "resistivity_times_mean_free_path_along_best_axis_1e-16_ohm_m2": 12.5, "resistivity_times_mean_free_path_along_worst_axis_1e-16_ohm_m2": 17.2}, "ground_state": {"method": "r²SCAN", "program": "dft", "energy_above_hull_meV_per_atom": 58, "magnetic_order": "none"}, "notes_on_the_results": {"notes": ["The plasma frequency is 5.52 eV at 4° from a, 5.29 along b and 4.65 at 4° from the normal to the ab plane, with a root mean square of 5.17. On their own k-mesh, these sums have 0.34 states per eV and atom at the Fermi level.", "The resistivity times λ is 12.5 × 10⁻¹⁶ Ω m² at 2° from a, 13.8 along b and 17.2 at 2° from the normal to the ab plane, with a harmonic mean of 14.2."]}, "run_times": {"this_property": ["r²SCAN single point with band energies, 18 runs (11 atoms, 240 k-points): from 12 s (bands at 121 k-points) to 46 s (bands at 348 k-points) on 16 vCPUs, summing to 9.1 min.", "BoltzTraP2, band interpolation and Boltzmann transport, 4 runs (11 atoms, 6 bands): from 9 s (121 irreducible k-points) to 36 s (2,570 irreducible k-points) on 4 vCPUs (Intel Xeon), summing to 68 s.", "BoltzTraP2, band interpolation and Boltzmann transport (11 atoms, 6 bands, 7,192 irreducible k-points): 2.1 min on 32 vCPUs (Intel Xeon).", "Together these used 3.6 vCPU-hours."]}}